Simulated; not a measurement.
{"formula": "C10H6F2N4", "space_group": "P-1", "property": "effective masses", "method": {"name": "r²SCAN+rVV10 without spin–orbit coupling or phonons, as the bare bands' conductivity masses, averaged over each edge's carriers at 300 K", "program": "The DFT code and BoltzTraP2 26.3.1"}, "notes": ["A carrier's mass is the harmonic mean over directions.", "The distance to the next band is the least at one k-point, among the states within 0.1 eV of the edge.", "A density-of-states mass gives the effective density of states at 300 K, and can lie under the conductivity mass where a band isn't parabolic.", "Coordinates of k are in the reciprocal axes of the conventional cell."], "caution": "The crystal's structure or ground state is in some doubt; see the notes after the results.", "structure": {"cell": {"a": 5.022, "b": 8.49, "c": 10.784, "alpha": 77.04, "beta": 84.23, "gamma": 76.84}, "sites": [["C", "2i", 0.02, 0.4936, 0.3134], ["C", "2i", 0.0257, 0.3337, 0.6989], ["C", "2i", 0.1528, 0.9866, 0.7592], ["C", "2i", 0.1575, 0.5973, 0.608], ["C", "2i", 0.1584, 0.7543, 0.2186], ["C", "2i", 0.2446, 0.4073, 0.2484], ["C", "2i", 0.2539, 0.0776, 0.6325], ["C", "2i", 0.38, 0.6638, 0.1559], ["C", "2i", 0.4217, 0.4904, 0.1722], ["C", "2i", 0.4381, 0.2531, 0.9271], ["H", "2i", 0.1299, 0.8649, 0.7517], ["H", "2i", 0.13, 0.0712, 0.5562], ["H", "2i", 0.2169, 0.985, 0.1319], ["H", "2i", 0.3, 0.9705, 0.8317], ["H", "2i", 0.3706, 0.3077, 0.5782], ["H", "2i", 0.4667, 0.022, 0.6115], ["N", "2i", 0.114, 0.9208, 0.2045], ["N", "2i", 0.2398, 0.2482, 0.6388], ["N", "2i", 0.2911, 0.1811, 0.9943], ["N", "2i", 0.3054, 0.6717, 0.5438], ["F", "2i", 0.2847, 0.2423, 0.2682], ["F", "2i", 0.3575, 0.5904, 0.8857]], "relaxed_in": "r²SCAN+rVV10", "starting_structure": "a measured one from the Crystallography Open Database"}, "values": {"electron_mass_mₑ": 6.3, "electron_masses_by_direction_mₑ": {"at 9° from [11−1]": 2.7, "at 27° from a": 16, "at 16° from [1−10]": 22}, "electron_density_of_states_mass_mₑ": 6.0, "effective_density_of_conduction_states_at_300_K_per_cm3": 3.7e+20, "conduction_bottom_at": "Γ", "distance_to_the_next_conduction_band_eV": 0.25, "hole_mass_mₑ": 10, "hole_masses_by_direction_mₑ": {"at 6° from a": 5.4, "at 7° from b": 14, "normal to the ab plane": 28}, "hole_density_of_states_mass_mₑ": 8.2, "effective_density_of_valence_states_at_300_K_per_cm3": 5.9e+20, "valence_top_at": "zone-boundary point k = (0.5, 0.5, 0.5)", "distance_to_the_next_valence_band_eV": 0.0}, "ground_state": {"method": "r²SCAN+rVV10", "program": "dft", "energy_above_hull_meV_per_atom": 348, "magnetic_order": "none"}, "notes_on_the_results": {"notes": ["The remaining notes are on the crystal's structure and ground state.", "Its volume ends 8% smaller than in the measured structure from which it began. The calculation leaves out thermal and zero-point expansion.", "In our tests on crystals of molecules, so narrow a gap in r²SCAN+rVV10 was typically 25 to 40% narrower than HSE06's, which may itself be too narrow."], "on_the_method": {"known_error": "We have no test on crystals of molecules or on bands as narrow as its electrons' and holes', whose masses depend strongly on the functional, and whose real carriers often hop as small polarons."}}, "run_times": {"this_property": ["r²SCAN+rVV10 single point with band energies, 5 runs (44 atoms, 24 k-points): from 13 s (bands at 61 k-points) to 36 s (bands at 298 k-points) on 16 vCPUs (AMD EPYC), summing to 2.0 min.", "BoltzTraP2, band interpolation and Boltzmann transport (44 atoms, 4 bands, 428 irreducible k-points): 5 s on 4 vCPUs (AMD EPYC).", "Together these used 32 vCPU-minutes."]}}